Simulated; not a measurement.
{"formula": "Sc8PTe3Se3", "space_group": "R-3m", "property": "plasma frequency and Fermi velocity", "method": {"name": "r²SCAN", "program": "The DFT code and BoltzTraP2 26.3.1", "known_error": "In our tests on 28 metals, its plasma frequencies missed the measured ones by 13% in the median and were mostly too high, most of all in the magnets Fe and FeSn, at 1.7 and 2.6 times the measured."}, "notes": ["BoltzTraP2 interpolated the bands from 189 irreducible k-points. The sums over the Fermi surface are at 300 K, without spin–orbit coupling. The plasma frequency is Drude's, unscreened. All electrons are taken to have one mean free path λ, which isn't calculated. Correlations that make electrons heavier are left out."], "values": {"plasma_frequency_eV": 2.21, "rms_fermi_velocity_1e5_m_per_s": 3.3, "resistivity_times_mean_free_path_1e-16_ohm_m2": 36.0, "lowest_plasma_frequency_eV": 1.49, "highest_plasma_frequency_eV": 2.49, "resistivity_times_mean_free_path_along_best_axis_1e-16_ohm_m2": 28.2, "resistivity_times_mean_free_path_along_worst_axis_1e-16_ohm_m2": 80.7}, "structure": {"cell": {"a": 7.859, "c": 19.826}, "sites": [["Sc", "6c", 0, 0, 0.2636], ["Sc", "18h", 0.1576, 0.8424, 0.0699], ["P", "3a", 0, 0, 0], ["Te", "9d", 0.5, 0, 0.5], ["Se", "9e", 0.5, 0, 0]], "relaxed_in": "r²SCAN", "starting_structure": "a calculated one from the Alexandria database"}, "ground_state": {"method": "r²SCAN", "program": "dft", "energy_above_hull_meV_per_atom": 93, "magnetic_order": "none"}, "notes_on_the_results": {"notes": ["The plasma frequency is 2.49 eV in the ab plane and 1.49 along c, with a root mean square of 2.21. On their own k-mesh, these sums have 0.40 states per eV and atom at the Fermi level.", "The resistivity times λ is 28.2 × 10⁻¹⁶ Ω m² in the ab plane and 80.7 along c, with a harmonic mean of 36.0."]}, "run_times": {"this_property": ["r²SCAN single point with band energies, 5 runs (15 atoms, 5×5×5 k-mesh): from 11 s (bands at 80 k-points) to 82 s (bands at 320 k-points) on 16 vCPUs, summing to 3.1 min.", "BoltzTraP2, band interpolation and Boltzmann transport, 3 runs (15 atoms): from 2 s (7 bands, 80 irreducible k-points) to 3 s (7 bands, 189 irreducible k-points) on 4 vCPUs (AMD EPYC), summing to 8 s.", "Together these used 50 vCPU-minutes."]}}